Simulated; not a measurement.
{"formula": "InCrSbO6", "space_group": "P4_2nm", "property": "magnetocrystalline anisotropy and orbital moments", "method": {"name": "r²SCAN with spin–orbit coupling, in the projected form, by second variation, without the spins' canting", "program": "dft", "known_error": "Our tests hardly cover such a crystal, and so don't give its error. r²SCAN has no unique form for spins that can tilt. On 60 random magnets with small cells, in the DFT code but with older PAW data and coarser k-meshes, the spin–orbit part in its multicollinear form, which we trust less, differed from the projected form's by a median of 21%, and had the other sign for 6."}, "notes": ["The anisotropy is for 0 K, and includes the dipolar energy. We haven't tested the orbital moments against measurements.", "An element's sites are numbered as they come in the structure.", "The remaining notes are on the crystal's structure and ground state.", "r²SCAN+U can choose the wrong magnetic order, or give one to a crystal that really has none."], "caution": "Some of these results are doubtful; see the notes after them.", "structure": {"cell": {"a": 4.653, "c": 9.362}, "sites": [["In", "2a", 0, 0, 0], ["Cr", "2a", 0, 0, 0.3316], ["Sb", "2a", 0, 0, 0.6652], ["O", "4c", 0.1813, 0.1813, 0.4949], ["O", "4c", 0.2006, 0.2006, 0.179], ["O", "4c", 0.2103, 0.2103, 0.8221]], "relaxed_in": "r²SCAN+U (U = 1 eV on Cr)", "starting_structure": "a calculated one from the Alexandria database"}, "values": {"anisotropy_constant_MJ_per_m3": 0.031, "anisotropy_energy_meV_per_magnetic_atom": 0.02, "easy_axis": "c", "direction_is_clear_of_the_known_error": false, "spin_magnetisation_T": 0.23, "orbital_moments_μB": {"spins along c": {"Cr": -0.027}, "spins along a": {"Cr": -0.032}}}, "ground_state": {"method": "r²SCAN+U", "program": "dft", "energy_above_hull_meV_per_atom": 69, "magnetic_order": "ferromagnetic"}, "notes_on_the_results": {"notes": ["These values may be far off, even in sign, since it is an insulator whose Cr has 2 of one spin's d orbitals, and none of the other's, over 80% full.", "Spin–orbit coupling is added to the collinear state by second variation. In r²SCAN the spin moments within atomic spheres are Cr 1.73, O3 −0.05 μB. This calculation leaves out the U, so its moments and gap differ from the ground state's. Without spin–orbit coupling, and on a rough k-mesh, the gap is about 0.4 eV.", "The easy axis comes out as c. Spins at right angles to it, along a, cost 0.0197 meV per magnetic atom more, so K = 0.0312 MJ/m³, to within about 0.0001 from the k-points and their smearing. K is less than semilocal functionals usually miss by in an insulator, so which direction is easier isn't settled.", "In meV per magnetic atom, the energy along a less that along c is made of +0.0173 from spin–orbit coupling in second variation and +0.0024 from the dipolar fields between the atoms (without a sample's shape). Half the change in each element's spin–orbit energy is In −0.0003, Cr +0.0267, Sb −0.0070, O −0.0023. That splits what two elements cause together equally between them, and would add up to the first part if second order were exact.", "Orbital moments are means over a site's atoms, projected on orthogonalised (Löwdin) atomic orbitals, in second variation, and positive where parallel to the atom's spin.", "The anisotropy field 2|K|/M would be 0.341 T and the hardness 0.86, but no field, magnetic hardness or energy product is given as a value, since K's sign isn't settled.", "The dipolar part is summed over the spin density of the run without spin–orbit coupling. It leaves out each atom's field on itself, taking an atom to be all the points that lie nearest to it. With touching spheres as the atoms, it would be +0.0023 meV per magnetic atom, in place of +0.0024.", "In its projected form, r²SCAN sees the spin density only along the direction that is being tested, so a tilt of the spins away from that direction has no exchange field. Symmetry lets the spins cant when they lie along some of these directions. The projected form leaves out the energy of that canting, which can exceed the whole anisotropy, and reverse its sign. Second variation in the multicollinear form, which includes canting but can also give an ion a false anisotropy, above all one of spin ½, would make the whole energy along a less that along c +0.048 meV per magnetic atom, in place of +0.020.", "The finest k-mesh has 512 points, with a smearing of 0.05 eV. The directions are compared by their free energies at that smearing. The PAW data and the cutoff, of 594 eV, are the defaults of the DFT code.", "The remaining notes are on the crystal's structure and ground state.", "In our tests on oxides of tetravalent or pentavalent Cr, so narrow a gap in r²SCAN with a U was typically a quarter of HSE06's. So it may be several times too narrow, though the only one that we could set against measurement was too wide."]}, "run_times": {"this_property": ["r²SCAN single point (18 atoms, 64 k-points, spin-polarised): 24 s on 4 vCPUs (Intel Xeon).", "NumPy and SciPy, dipolar sum over the spin density: 16 s on 4 vCPUs (Intel Xeon).", "r²SCAN single point with force-theorem magnetic anisotropy, continued from the converged state, 3 runs (18 atoms, 64 k-points, spin-polarised): from 63 s to 3.1 min (512-point k-mesh for the non-self-consistent bands) on 4 vCPUs (Intel Xeon), summing to 7.0 min.", "Together these used 31 vCPU-minutes."]}}